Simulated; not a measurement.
{"formula": "Co3PdGa4", "space_group": "Pmmm", "property": "altermagnetism and spin splitting", "method": {"name": "r²SCAN", "program": "dft", "known_error": "Its classing of a given order agreed with a second analysis for all 137 antiferromagnets in our tests, so it is as sure as the calculated order and structure."}, "notes": ["The remaining notes are on the crystal's structure and ground state.", "r²SCAN puts the magnetic metals Cr, Fe and Co too low in energy beside many of their compounds, so one that has been made can seem unstable, most of all where that element is among its competing phases.", "r²SCAN can give a metal moments that are too large, or that the real one lacks, and can choose the wrong order."], "caution": "The crystal's structure or ground state is in some doubt; see the notes after the results.", "values": {"is_altermagnet": false, "largest_spin_moment_within_a_sphere_μB": 1.14}, "structure": {"cell": {"a": 2.87, "b": 4.182, "c": 8.347}, "sites": [["Co", "1a", 0, 0, 0], ["Co", "2r", 0, 0.5, 0.2507], ["Pd", "1c", 0, 0, 0.5], ["Ga", "1f", 0.5, 0.5, 0], ["Ga", "1h", 0.5, 0.5, 0.5], ["Ga", "2s", 0.5, 0, 0.2348]], "relaxed_in": "r²SCAN", "starting_structure": "a calculated one from the Alexandria database"}, "ground_state": {"method": "r²SCAN", "program": "dft", "energy_above_hull_meV_per_atom": 55, "magnetic_order": "antiferromagnetic", "kind_of_order_is_decided_in_this_method": false}, "notes_on_the_results": {"notes": ["In the calculated order, spins are opposed in all of the Co1–Co1 pairs at 2.87 Å and in all of the Co2–Co2 pairs at 2.87 Å. An element's sites are numbered as they come in the structure. The real crystal's pattern can be another.", "It isn't an altermagnet, since a translation takes one spin's atoms to the other's, which makes the two spins' bands the same at every k-point. None of the orders that were searched is one.", "The remaining notes are on the crystal's structure and ground state.", "The magnetic order is undecided, since the lowest states are too close to rank with confidence.", "Against the structure on which the magnetic orders were first compared, the lowest one's relaxation strains the crystal by up to 2.8%."]}}